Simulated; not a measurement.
{"formula": "ScAuGa", "space_group": "P-62m", "property": "electric field gradients and quadrupole couplings", "method": {"name": "r²SCAN", "program": "dft", "known_error": "These runs use's own PAW data, which differ from the ground state's."}, "notes": ["The gradients are for atoms at rest. Vzz is the tensor's principal value of largest size. A coupling is the size of eQVzz/h, for the isotope's tabulated quadrupole moment Q (Stone, IAEA, INDC(NDS)-0833, 2021). A site's number counts its element's sites in the structure's order.", "Spin–orbit coupling is left out, which can move the gradients at and beside Au. In our tests it moved some heavy elements' by next to nothing, and Bi's in Bi₂Se₃ by over half."], "caution": "Some of these results are doubtful; see the notes after them.", "values": {"sites": {"Sc": {"Vzz_1e21_V_per_m2": -1.55, "asymmetry": 0.33, "isotope": "45Sc", "quadrupole_coupling_size_MHz": 8.23, "highest_NQR_line_MHz": 1.74}, "Au1": {"Vzz_1e21_V_per_m2": 23.1, "asymmetry": 0.0, "Vzz_axis": "along c", "isotope": "197Au", "quadrupole_coupling_size_MHz": 306, "highest_NQR_line_MHz": 153}, "Au2": {"Vzz_1e21_V_per_m2": 23.3, "asymmetry": 0.0, "Vzz_axis": "along c", "isotope": "197Au", "quadrupole_coupling_size_MHz": 308, "highest_NQR_line_MHz": 154}, "Ga": {"Vzz_1e21_V_per_m2": -4.22, "asymmetry": 0.97, "isotope": "69Ga", "quadrupole_coupling_size_MHz": 17.5, "highest_NQR_line_MHz": 10.0}}}, "structure": {"cell": {"a": 7.295, "c": 3.554}, "sites": [["Sc", "3f", 0.393, 0, 0], ["Au", "1a", 0, 0, 0], ["Au", "2d", "1/3", "2/3", 0.5], ["Ga", "3g", 0.728, 0, 0.5]], "relaxed_in": "r²SCAN", "starting_structure": "a calculated one from the Open Quantum Materials Database"}, "ground_state": {"method": "r²SCAN", "program": "dft", "energy_above_hull_meV_per_atom": 10, "magnetic_order": "none"}, "notes_on_the_results": {"notes": ["By Löwdin's projections in the DFT code, Au1's d orbitals hold 9.48 electrons, and dxy + dx²−y² − (dxz + dyz)/2 − dz² is 0.00, with z along the axis of Vzz; Au2's d orbitals hold 9.52 electrons, and dxy + dx²−y² − (dxz + dyz)/2 − dz² is −0.04, with z along the axis of Vzz. These counts move charge from anions to cations, so they compare only between sites with like neighbours, and to about 0.03 electron. A positive imbalance makes Vzz more positive, but uneven p orbitals, which aren't counted, often outweigh it.", "The gradient at Au1 and Au2 is less sure than the known error says. Those of linear gold(I) were 11 to 38% too small, and those of square-planar gold(III) up to 1.9 mm/s off, most of all where the measured one is near zero.", "At Sc and Ga, a coarser mesh of k-points may change the gradient by up to a quarter, or by 0.04 × 10²¹ V/m² where it is small.", "Where the asymmetry is near 1, Vzz's sign and axis say little.", "The remaining notes are on the crystal's structure and ground state.", "The crystal lies 10 meV per atom above another structure of this formula, one built by analogy with a form of ScCuGa, in space group Imm2."]}, "run_times": {"this_property": ["r²SCAN single point with electric field gradients (9 atoms, 2,783 k-points): 1.8 min on 4 vCPUs (Intel Xeon).", "r²SCAN single point with electric field gradients on a coarser k-mesh as a check (9 atoms, 1,458 k-points): 27 s on 4 vCPUs (AMD EPYC).", "r²SCAN single point (9 atoms, 686 k-points): 56 s on 4 vCPUs (Intel Xeon).", "Together these used 13 vCPU-minutes."]}}